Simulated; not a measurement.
{"material": "Ag(111) on Mo-ended MoB₂(0001) (rhombohedral MoB₂ structure)", "family": "metal films on borides", "design": {"metal": "Ag(111)", "substrate": "MoB2(0001):Mo"}, "interface": "Ag(111) on Mo-ended MoB₂(0001) (rhombohedral MoB₂ structure)", "metal_structure": "fcc", "model": "A clean film on a clean face, at 0 K. It is strained to a common cell with at least six of its atoms to a layer, and never to a smaller one or a multiple of that, even where the two lattices match, so it usually meets the face at many different sites. The work of adhesion is the work to part them, or twice the metal's surface energy if that is less. The contact angle follows from it by the Young–Dupré equation.", "method": "r²SCAN+rVV10 with PAW at 450 eV, in the DFT code. The learned potential PET-MAD searched for the face's reconstruction and the film's placing, and DFT relaxed the lowest that it found, with the ceramic's lower half held and the film's outer layers rigid. There is no dipole correction. Each material's crystal and surface energy, and an insulator's band edges, were calculated once beforehand, and aren't among this design's timed runs.", "check_against_measurements": {"summary": "The work of adhesion was compared with published wetting, mostly read at second hand (Samsonov 1973, Passerone 2006 and 2007, and others). Nearly all is of liquid drops, whose works were divided by 0.78, the median ratio of the liquids' measured tensions to the calculated surface energies. On 18 pairs, changes were 1.21 J/m² off, against 1.36 for predicting none. All 18 were calculated to wet fully, though 13 were measured at over 90°, perhaps on oxidised faces. Each value is then twice the metal's surface energy, whatever the substrate. With one disputed pair, Cu on TiB₂, the method is no better than predicting no change. The height is unchecked. Those pairs are all on TiB₂, ZrB₂ and HfB₂, so the other borides are unchecked, as are films of Sb, Bi and compounds.", "properties": {"work of adhesion": {"bar": "missed, with an error in a change of 1.21 J/m² where at most 0.45 was allowed, and 55% of signs right where 80% were needed", "least_change_taken_as_resolved": "1.3 J/m²"}}}, "known_limit": "The work to part is the strained film's, while the metal's surface energy is the unstrained one. The contact angle, the cap on the work of adhesion and any interface energy therefore mix the two, and may be biased where the strain changes the film's area by over 5%, as it does in this cell. The size of that bias wasn't calculated.", "warnings": ["This face's ending names its highest atoms, or an ionic crystal's highest cation, which needn't make up its whole outer plane."], "caution": "Some of these results are doubtful; see the notes after them.", "work_of_adhesion_J_per_m2": 2.48, "work_to_part_J_per_m2": 3.02, "work_to_part_before_sides_relax_J_per_m2": 3.31, "work_to_part_by_PET_MAD_J_per_m2": 2.55, "given_back_as_sides_relax_J_per_m2": {"film": 0.27, "ceramic": 0.02}, "contact_angle_degrees": 0, "metal_surface_energy_J_per_m2": 1.24, "ceramic_surface_energy_mean_of_both_faces_J_per_m2": 3.67, "first_layer_above_highest_ceramic_atom_angstrom": 2.32, "first_layer_to_nearest_ceramic_atom": {"Ag–B": {"least_angstrom": 3.75, "mean_angstrom": 3.82, "film_atoms": 7, "film_atoms_near_the_least": 7, "near_means_within_angstrom": 0.35}, "Ag–Mo": {"least_angstrom": 2.81, "mean_angstrom": 2.87, "film_atoms": 7, "film_atoms_near_the_least": 7, "near_means_within_angstrom": 0.35}}, "in_the_top_angstrom_of_a_cell_of_the_bare_face": "1 Mo", "area_angstrom2": 54.9, "film_principal_strains": [0.0444, 0.0444], "angle_as_laid_between_film_shortest_in_plane_bond_and_face_shortest_repeat_degrees": 21.8, "k_mesh": [4, 4, 1], "crystals": ["MoB₂ is indexed in R-3m, with a = 3.010 Å, c = 20.848 Å, as DFT relaxed it. It started from the Materials Project's entry mp-2331, which PET-MAD relaxed first."], "structure_relaxed_by_PET_MAD": {"cell_angstrom": [[-7.524, 2.606, 0.0], [1.505, -7.819, 0.0], [0.0, 0.0, 32.806]], "elements": ["B", "B", "B", "B", "B", "B", "B", "B", "B", "B", "B", "B", "B", "B", "Mo", "Mo", "Mo", "Mo", "Mo", "Mo", "Mo", "B", "B", "B", "B", "B", "B", "B", "B", "B", "B", "B", "B", "B", "B", "Mo", "Mo", "Mo", "Mo", "Mo", "Mo", "Mo", "B", "B", "B", "B", "B", "B", "B", "B", "B", "B", "B", "B", "B", "B", "Mo", "Mo", "Mo", "Mo", "Mo", "Mo", "Mo", "B", "B", "B", "B", "B", "B", "B", "B", "B", "B", "B", "B", "B", "B", "Mo", "Mo", "Mo", "Mo", "Mo", "Mo", "Mo", "Ag", "Ag", "Ag", "Ag", "Ag", "Ag", "Ag", "Ag", "Ag", "Ag", "Ag", "Ag", "Ag", "Ag", "Ag", "Ag", "Ag", "Ag", "Ag", "Ag", "Ag", "Ag", "Ag", "Ag", "Ag", "Ag", "Ag", "Ag"], "positions_angstrom": [[-1.504, -4.341, 5.5], [-3.009, -1.735, 5.5], [-4.514, 0.872, 5.5], [-6.018, -1.735, 5.5], [0.001, -1.735, 5.5], [0.001, -6.948, 5.5], [-4.514, -4.341, 5.5], [-3.009, -5.21, 5.51], [-4.514, -2.603, 5.51], [-6.018, 0.003, 5.51], [0.001, -5.21, 5.51], [-1.504, -2.603, 5.51], [-3.009, 0.003, 5.51], [-6.018, -5.21, 5.51], [-3.009, -3.473, 7.093], [-4.514, -0.866, 7.093], [-6.019, 1.74, 7.093], [0.0, -3.473, 7.093], [-1.504, -0.866, 7.093], [-1.504, -6.079, 7.093], [-6.019, -3.473, 7.093], [-3.01, -5.212, 8.689], [-4.514, -2.605, 8.689], [-6.019, 0.001, 8.689], [-0.0, -5.212, 8.689], [-1.505, -2.605, 8.689], [-3.01, 0.001, 8.689], [-6.019, -5.212, 8.689], [-3.008, -3.474, 9.286], [-4.513, -0.868, 9.286], [-6.018, 1.739, 9.286], [0.001, -3.474, 9.286], [-1.504, -0.868, 9.286], [-1.504, -6.08, 9.286], [-6.018, -3.474, 9.286], [-3.01, -5.213, 10.894], [-4.514, -2.606, 10.894], [-6.019, 0.0, 10.894], [-0.0, -5.213, 10.894], [-1.505, -2.606, 10.894], [-3.01, 0.0, 10.894], [0.0, 0.0, 10.894], [-3.01, -3.477, 12.447], [-4.514, -0.871, 12.446], [-6.019, 1.736, 12.446], [0.0, -3.477, 12.446], [-1.505, -0.871, 12.446], [-1.505, -6.084, 12.446], [-6.019, -3.477, 12.446], [-1.505, -4.346, 12.492], [-3.009, -1.739, 12.493], [-4.514, 0.867, 12.493], [-6.018, -1.739, 12.492], [0.001, -1.739, 12.493], [0.001, -6.952, 12.492], [-4.514, -4.346, 12.493], [-3.01, -5.215, 14.039], [-4.513, -2.608, 14.041], [-6.018, -0.001, 14.04], [0.001, -5.215, 14.035], [-1.503, -2.609, 14.04], [-3.008, -0.002, 14.039], [-6.018, -5.216, 14.039], [-1.511, -4.347, 15.635], [-3.011, -1.741, 15.642], [-4.517, 0.866, 15.644], [-6.021, -1.737, 15.638], [-0.002, -1.74, 15.644], [-0.0, -6.955, 15.635], [-4.517, -4.345, 15.643], [-3.016, -5.22, 16.277], [-4.518, -2.606, 16.281], [-6.021, 0.001, 16.279], [-0.003, -5.216, 16.265], [-1.506, -2.614, 16.278], [-3.007, -0.006, 16.276], [1.506, -7.825, 16.277], [-1.503, -4.374, 17.776], [-3.0, -1.739, 17.787], [-4.497, 0.862, 17.791], [-6.048, -1.732, 17.78], [-0.003, -1.742, 17.794], [0.009, -6.938, 17.776], [-4.522, -4.342, 17.79], [-1.511, -2.723, 20.14], [-4.554, -2.509, 20.101], [-5.976, 0.05, 20.211], [-2.882, -0.031, 20.172], [-3.088, -5.222, 20.19], [-6.022, -5.233, 20.208], [-0.019, -5.207, 20.24], [-1.83, -4.818, 22.626], [-4.202, -3.088, 22.69], [-6.657, -1.181, 22.628], [-1.497, -1.739, 22.658], [-3.972, -0.054, 22.656], [-4.676, -5.997, 22.602], [0.44, -6.72, 22.62], [-1.264, -6.48, 24.953], [-3.629, -4.618, 24.953], [-5.993, -2.756, 24.953], [-0.834, -3.501, 24.953], [-3.199, -1.639, 24.953], [-5.563, 0.222, 24.953], [-0.404, -0.522, 24.953], [-2.554, -3.253, 27.306], [-4.918, -1.391, 27.306], [-7.283, 0.47, 27.306], [-2.124, -0.274, 27.306], [-2.984, -6.232, 27.306], [-5.348, -4.37, 27.306], [-0.189, -5.115, 27.306]]}, "structure_relaxed_by_DFT": {"cell_angstrom": [[-7.524, 2.606, 0.0], [1.505, -7.819, 0.0], [0.0, 0.0, 32.806]], "elements": ["B", "B", "B", "B", "B", "B", "B", "B", "B", "B", "B", "B", "B", "B", "Mo", "Mo", "Mo", "Mo", "Mo", "Mo", "Mo", "B", "B", "B", "B", "B", "B", "B", "B", "B", "B", "B", "B", "B", "B", "Mo", "Mo", "Mo", "Mo", "Mo", "Mo", "Mo", "B", "B", "B", "B", "B", "B", "B", "B", "B", "B", "B", "B", "B", "B", "Mo", "Mo", "Mo", "Mo", "Mo", "Mo", "Mo", "B", "B", "B", "B", "B", "B", "B", "B", "B", "B", "B", "B", "B", "B", "Mo", "Mo", "Mo", "Mo", "Mo", "Mo", "Mo", "Ag", "Ag", "Ag", "Ag", "Ag", "Ag", "Ag", "Ag", "Ag", "Ag", "Ag", "Ag", "Ag", "Ag", "Ag", "Ag", "Ag", "Ag", "Ag", "Ag", "Ag", "Ag", "Ag", "Ag", "Ag", "Ag", "Ag", "Ag"], "positions_angstrom": [[-1.504, -4.341, 5.5], [-3.009, -1.735, 5.5], [-4.514, 0.872, 5.5], [-6.018, -1.735, 5.5], [0.001, -1.735, 5.5], [0.001, -6.948, 5.5], [-4.514, -4.341, 5.5], [-3.009, -5.21, 5.51], [-4.514, -2.603, 5.51], [-6.018, 0.003, 5.51], [0.001, -5.21, 5.51], [-1.504, -2.603, 5.51], [-3.009, 0.003, 5.51], [-6.018, -5.21, 5.51], [-3.009, -3.473, 7.093], [-4.514, -0.866, 7.093], [-6.019, 1.74, 7.093], [0.0, -3.473, 7.093], [-1.504, -0.866, 7.093], [-1.504, -6.079, 7.093], [-6.019, -3.473, 7.093], [-3.01, -5.212, 8.689], [-4.514, -2.605, 8.689], [-6.019, 0.001, 8.689], [0.0, -5.212, 8.689], [-1.505, -2.605, 8.689], [-3.01, 0.001, 8.689], [-6.019, -5.212, 8.689], [-3.008, -3.474, 9.286], [-4.513, -0.868, 9.286], [-6.018, 1.739, 9.286], [0.001, -3.474, 9.286], [-1.504, -0.868, 9.286], [-1.504, -6.08, 9.286], [-6.018, -3.474, 9.286], [-3.01, -5.213, 10.894], [-4.514, -2.606, 10.894], [-6.019, 0.0, 10.894], [0.0, -5.213, 10.894], [-1.505, -2.606, 10.894], [-3.01, 0.0, 10.894], [0.0, 0.0, 10.894], [-3.01, -3.475, 12.442], [-4.514, -0.869, 12.442], [-6.019, 1.737, 12.441], [-0.0, -3.475, 12.442], [-1.505, -0.869, 12.442], [-1.505, -6.082, 12.442], [-6.019, -3.475, 12.442], [-1.505, -4.344, 12.495], [-3.009, -1.738, 12.496], [-4.514, 0.869, 12.496], [-6.019, -1.737, 12.495], [0.0, -1.738, 12.496], [0.0, -6.951, 12.495], [-4.514, -4.344, 12.496], [-3.011, -5.213, 14.043], [-4.515, -2.605, 14.044], [-6.019, 0.002, 14.044], [-0.0, -5.212, 14.039], [-1.505, -2.607, 14.044], [-3.009, 0.0, 14.043], [-6.019, -5.214, 14.044], [-1.51, -4.345, 15.663], [-3.01, -1.738, 15.671], [-4.515, 0.868, 15.672], [-6.02, -1.734, 15.665], [-0.002, -1.738, 15.673], [0.001, -6.952, 15.663], [-4.516, -4.342, 15.672], [-3.016, -5.216, 16.295], [-4.519, -2.602, 16.3], [-6.021, 0.004, 16.297], [-0.003, -5.212, 16.282], [-1.506, -2.612, 16.298], [-3.006, -0.0, 16.295], [1.505, -7.82, 16.296], [-1.506, -4.373, 17.786], [-3.002, -1.735, 17.792], [-4.503, 0.866, 17.798], [-6.05, -1.727, 17.787], [-0.003, -1.741, 17.8], [0.012, -6.934, 17.786], [-4.522, -4.343, 17.797], [-1.534, -2.727, 20.082], [-4.57, -2.513, 20.046], [-5.98, 0.051, 20.145], [-2.888, -0.021, 20.1], [-3.095, -5.221, 20.13], [-6.031, -5.236, 20.141], [-0.025, -5.202, 20.166], [-1.821, -4.815, 22.518], [-4.194, -3.086, 22.596], [-6.65, -1.184, 22.523], [-1.49, -1.735, 22.556], [-3.968, -0.051, 22.55], [-4.671, -5.992, 22.492], [0.439, -6.717, 22.512], [-1.267, -6.482, 24.803], [-3.632, -4.62, 24.803], [-5.996, -2.758, 24.803], [-0.837, -3.503, 24.803], [-3.202, -1.641, 24.803], [-5.566, 0.22, 24.803], [-0.407, -0.524, 24.803], [-2.557, -3.255, 27.156], [-4.922, -1.393, 27.156], [-7.286, 0.469, 27.156], [-2.127, -0.276, 27.156], [-2.987, -6.234, 27.156], [-5.352, -4.372, 27.156], [-0.192, -5.116, 27.156]]}, "work_of_adhesion_is_capped": "The calculated work to part is larger than the metal's own work of cohesion, so the work of adhesion is the latter. The work to part is the interface's, and a margin of under about 0.1 J/m² doesn't settle which would break first.", "notes_on_the_results": {"warnings": ["The first layer's atoms have moved sideways against one another by 1.0 Å in rms, so that layer has turned or rearranged under the rest of the film, and the results are for that structure. In PET-MAD this placing takes 2.55 J/m² to part, against a median of 2.47 for all 16.", "Relaxed from where they part, the two sides would give 3.28 J/m². The work to part is less, since a side lies lower when it's relaxed as it was first made."]}, "run_times": ["search of a film's placings with PET-MAD (112 atoms): 95 s on 16 vCPUs (AMD EPYC).", "r²SCAN+rVV10 relaxation of a slab, 5 runs (28 to 112 atoms): 57 to 529 s each on 16 vCPUs (AMD EPYC, Intel Xeon)."]}